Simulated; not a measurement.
{"formula": "Mg3NiSi3", "space_group": "C2/m", "property": "electric field gradients and quadrupole couplings", "method": {"name": "r²SCAN", "program": "our DFT code", "known_error": "In our tests on 74 crystals, 83 quadrupole couplings of various elements lay typically 10% from the measured ones, and within 25% four times in five, though small ones can be far off."}, "notes": ["The gradients are for atoms at rest. Vzz is the tensor's principal value of largest size. A coupling is the size of eQVzz/h, for the isotope's tabulated quadrupole moment Q (Stone, IAEA, INDC(NDS)-0833, 2021). A site's number counts its element's sites in the structure's order.", "The gradient at Ni is less sure than the known error says. In our repeats of gradients over 0.3 × 10²¹ V/m² that passed our other checks, our DFT code's and VASP's sizes differed by over a quarter at 17 of 48 sites of Ni and 12 of 44 of Ir, against 4% of all others."], "caution": "Some of these results are doubtful; see the notes after them.", "structure": {"cell": {"a": 9.402, "b": 4.02, "c": 12.985, "beta": 109.16}, "sites": [["Mg", "4i", 0.0289, 0, 0.3832], ["Mg", "4i", 0.1008, 0, 0.9145], ["Mg", "4i", 0.2511, 0, 0.24], ["Ni", "4i", 0.2546, 0, 0.6019], ["Si", "4i", 0.3632, 0, 0.4609], ["Si", "4i", 0.3894, 0, 0.9223], ["Si", "4i", 0.4584, 0, 0.7615]], "relaxed_in": "r²SCAN", "starting_structure": "a calculated one, made by putting other elements into a structure from the Materials Project or the Crystallography Open Database and relaxing it with the learned potential PET-OMat"}, "values": {"sites": {"Mg1": {"Vzz_1e21_V_per_m2": -0.63, "asymmetry": 0.97, "isotope": "25Mg", "quadrupole_coupling_size_MHz": 3.04, "highest_NQR_line_MHz": 0.808}, "Mg2": {"Vzz_1e21_V_per_m2": -0.68, "asymmetry": 0.43, "Vzz_axis": "towards a neighbouring Si", "isotope": "25Mg", "quadrupole_coupling_size_MHz": 3.26, "highest_NQR_line_MHz": 0.946}, "Mg3": {"Vzz_1e21_V_per_m2": -0.39, "asymmetry": 0.97, "isotope": "25Mg", "quadrupole_coupling_size_MHz": 1.86, "highest_NQR_line_MHz": 0.493}, "Ni": {"Vzz_1e21_V_per_m2": 1.95, "asymmetry": 0.27, "isotope": "61Ni", "quadrupole_coupling_size_MHz": 7.63, "highest_NQR_line_MHz": 3.86}, "Si1": {"Vzz_1e21_V_per_m2": 2.03, "asymmetry": 0.66}, "Si2": {"Vzz_1e21_V_per_m2": -1.64, "asymmetry": 0.8}, "Si3": {"Vzz_1e21_V_per_m2": -2.57, "asymmetry": 0.7}}}, "ground_state": {"method": "r²SCAN", "program": "our DFT code", "energy_above_hull_meV_per_atom": 59, "magnetic_order": "none"}, "notes_on_the_results": {"notes": ["At Ni, Si1, Si2 and Si3, a coarser mesh of k-points may change the gradient by up to a quarter, or by 0.04 × 10²¹ V/m² where it is small.", "Where the asymmetry is near 1, Vzz's sign and axis say little."]}, "run_times": {"this_property": ["Our DFT code, r²SCAN single point with electric field gradients, 2 runs (14 atoms): 11 s (441 k-points) and 21 s (864 k-points) on 16 vCPUs (AMD EPYC)."]}}